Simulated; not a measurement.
{"formula": "V12AuGe3", "space_group": "Pmmm", "property": "relaxed structure and formation energy", "method": {"name": "r²SCAN", "program": "our DFT code", "known_error": "On magnetic metals in our tests, it missed measured formation enthalpies by 0.08 eV per atom and volumes by 2% on average. Its competing phases and elements may have used any of our builds. Put on one zero, their energies agreed within 0.13 meV per atom in nine of ten, but about one magnetic run in fifty ended in another state."}, "notes": ["A learned potential took the relaxation's first steps, and DFT finished it. No distortion of lower symmetry was looked for, except any that an order of spins or orbitals brings, so the crystal may be unstable against one.", "The values with spin–orbit coupling rest on a further run, with no atom moved and the spins started along c. All the others leave it out. In our tests on six compounds, our DFT code and VASP differed by 0.01 eV per atom on average in the coupling's effect on the formation energy.", "The hull is built from a list of measured and predicted phases of these elements, in the same method. Most of those were relaxed by a learned potential and then loosely by DFT, which in a few left the potential's cell as it was.", "In our tests the cohesive energies of 22 transition metals missed by 0.4 eV per atom on average, and a compound carries its elements' errors in proportion.", "The states at the Fermi level are averaged over about 0.1 eV.", "A label such as V1 counts that element's sites, in the structure's order.", "The formation energy is relative to bcc V, fcc Au and diamond Ge.", "Our list of phases has no other structure of this formula, so none was compared.", "r²SCAN can give a metal moments that are too large, or that the real one lacks, and can choose the wrong order."], "caution": "Some of these results are doubtful; see the notes after them.", "values": {"formation_energy_eV_per_atom": -0.312, "energy_above_hull_meV_per_atom": 7, "cohesive_energy_eV_per_atom": 4.76, "band_gap_eV": 0.0, "states_at_fermi_level_per_eV_per_atom": 0.94, "unenhanced_sommerfeld_coefficient_mJ_per_K2_per_mol_of_atoms": 2.21, "density_g_per_cm3": 7.78, "volume_Å3_per_atom": 13.69, "magnetic_order": "antiferromagnetic", "kind_of_order_is_decided_in_this_method": true, "net_moment_μB_per_formula_unit": 0.0, "formation_energy_with_spin_orbit_eV_per_atom": -0.323, "band_gap_with_spin_orbit_eV": 0.0, "states_at_fermi_level_with_spin_orbit_per_eV_per_atom": 0.94, "dimensions_of_bonding": 3, "is_polar": false, "nearest_neighbours_Å": {"V–V": 2.34, "V–Ge": 2.63, "V–Au": 2.67}, "neighbours": {"V1 and V3": "10 V (2 at 2.34 to 2.41 and 8 at 2.94 to 2.97 Å), 2 Ge at 2.68 to 2.69 Å and 2 Au at 2.67 to 2.69 Å", "V2 and V4": "10 V (2 at 2.34 to 2.47 and 8 at 2.87 to 2.97 Å) and 4 Ge at 2.66 to 2.69 Å", "V5": "10 V (2 at 2.38 to 2.43 and 8 at 2.87 to 2.97 Å), 3 Ge (1 at 2.63 and 2 at 2.67 Å) and 1 Au at 2.73 Å", "Au": "12 V (4 at 2.67, 4 at 2.69 and 4 at 2.73 Å) [icosahedron]", "Ge1 and Ge2": "12 V at 2.63 to 2.69 Å [icosahedron]"}, "lowest_mixture_of_other_formulas": [{"formula": "V3Ge", "space_group": "Pm-3n", "share_of_atoms": 0.75, "formation_energy_eV_per_atom": -0.384, "structure_is_from": "the Materials Project"}, {"formula": "V3Au", "space_group": "Pm-3n", "share_of_atoms": 0.25, "formation_energy_eV_per_atom": -0.121, "structure_is_from": "the Materials Project"}], "energy_above_that_mixture_meV_per_atom": 7}, "structure": {"cell": {"a": 4.812, "b": 4.772, "c": 9.539}, "sites": [["V", "2m", 0, 0.248, 0], ["V", "2n", 0, 0.2549, 0.5], ["V", "2s", 0.5, 0, 0.1256], ["V", "2s", 0.5, 0, 0.3706], ["V", "4x", 0.2477, 0.5, 0.2558], ["Au", "1f", 0.5, 0.5, 0], ["Ge", "1h", 0.5, 0.5, 0.5], ["Ge", "2q", 0, 0, 0.2524]], "relaxed_in": "r²SCAN", "before_relaxation": {"source": "a calculated one from the Alexandria database", "space_group": "Pmmm", "cell": {"a": 4.792, "b": 4.795, "c": 9.56}, "sites": [["V", "2m", 0, 0.247, 0], ["V", "2n", 0, 0.2508, 0.5], ["V", "2s", 0.5, 0, 0.1238], ["V", "2s", 0.5, 0, 0.3705], ["V", "4x", 0.2467, 0.5, 0.255], ["Au", "1f", 0.5, 0.5, 0], ["Ge", "1h", 0.5, 0.5, 0.5], ["Ge", "2q", 0, 0, 0.2521]]}}, "notes_on_the_results": {"notes": ["The relaxed crystal is itself among the listed phases, one from Alexandria.", "In its magnetic order, a distortion shifts atoms by up to 0.01 Å, which is averaged out in the structure that is given."]}, "run_times": {"relaxation_and_ground_state": ["The learned potential PET-OMat, first guess at the structure, which DFT may not use (16 atoms): 7 s on 4 vCPUs (AMD EPYC).", "Our DFT code, r²SCAN single point, 3 runs (16 atoms): from 13 s (144 k-points, light settings) to 30 s (48 k-points, spin-polarised) on 4 vCPUs (AMD EPYC), summing to 68 s.", "Our DFT code, r²SCAN single point, 55 runs (spin-polarised): from 8 s (16 atoms, 144 k-points, light settings) to 4.7 min (32 atoms, 72 k-points, light settings) on 16 vCPUs (AMD EPYC), summing to 45 min.", "Our DFT code, r²SCAN relaxation, 5 runs (spin-polarised): from 36 s (16 atoms, 180 k-points, 7 steps) to 2.8 min (32 atoms, 90 k-points, 6 steps) on 16 vCPUs (AMD EPYC), summing to 7.2 min.", "Our DFT code, r²SCAN single point, 2 runs (spin-polarised, light settings): 68 s (16 atoms, 144 k-points) and 5.0 min (32 atoms, 72 k-points) on 16 vCPUs (AMD EPYC).", "Our DFT code, r²SCAN single point with band energies (32 atoms, 224 k-points, bands at 120 k-points, spin-polarised): 4.5 min on 16 vCPUs (AMD EPYC).", "Our DFT code, r²SCAN single point with density of states (32 atoms, 54 k-points, 432-point k-mesh for the density of states, spin-polarised): 2.2 min on 16 vCPUs (AMD EPYC).", "Our DFT code, r²SCAN+SOC single point with density of states (32 atoms, 54 k-points, 432-point k-mesh for the density of states): 4.7 min on 16 vCPUs (AMD EPYC).", "Together these used 19 vCPU-hours."]}}